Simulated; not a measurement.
{"material": "Au(111) on WO₃(010) (monoclinic tungsten trioxide structure)", "family": "metal films on oxides and halides", "design": {"metal": "Au(111)", "substrate": "WO3(010)"}, "interface": "Au(111) on WO₃(010) (monoclinic tungsten trioxide structure)", "metal_structure": "fcc", "model": "A clean film on a clean face, at 0 K. It is strained to a common cell with at least six of its atoms to a layer, and never to a smaller one or a multiple of that, even where the two lattices match, so it usually meets the face at many different sites. The work of adhesion is the work to part them, or twice the metal's surface energy if that is less. The contact angle follows from it by the Young–Dupré equation.", "method": "r²SCAN+rVV10 with PAW at 450 eV, in the DFT code. The learned potential PET-MAD searched for the face's reconstruction and the film's placing, and DFT relaxed the lowest that it found, with the ceramic's lower half held and the film's outer layers rigid. There is no dipole correction. Each material's crystal and surface energy, and an insulator's band edges, were calculated once beforehand, and aren't among this design's timed runs.", "check_against_measurements": {"summary": "The work of adhesion was compared with published wetting, mostly read at second hand (Harding 1970, Ogino 1973, Li 1992, Gladkikh 2015, and others). Nearly all is of liquid drops, whose works were divided by 0.78, the median ratio of the liquids' measured tensions to the calculated surface energies. On 46 pairs, changes were 0.73 J/m² off, against 0.84 for predicting none, but changes of substrate alone were no better than predicting none, and Fe, Co and Ni on silica came out about 1 J/m² too low. So the least change is supported only for a change of metal. A single contact angle, fitted to all pairs, does better, at 0.60. Pairs that reacted in the laboratory were left out, though some are allowed here, such as Ti on MgO. The angle was not scored, and the height and the barrier are unchecked. Three pairs that were found later, on Y₂O₃ and BaTiO₃, were missed by 0.4 to 0.6 J/m², and leave those figures nearly as they are. Only 16 of the listed crystals were compared, so the rest are unchecked, as are films of Sb, Bi and compounds.", "properties": {"work of adhesion": {"bar": "missed, with an error in a change of 0.73 J/m² where at most 0.45 was allowed, and 73% of signs right where 80% were needed", "least_change_taken_as_resolved": "0.8 J/m²"}}, "failed": {"a work of adhesion's change between two substrates": "an error in a change of 0.68 J/m², against a bar of 0.45 and 0.60 for predicting no change"}}, "warnings": ["A barrier below about 1 eV may be no barrier at all, since r²SCAN's Fermi level stops near its own conduction edge, which lies up to 0.8 eV below HSE06's.", "There is no Hubbard U, and no spin unless the metal is a magnet, so electrons that pass to the oxide's cations are poorly described."], "work_of_adhesion_J_per_m2": 0.4, "work_to_part_J_per_m2": 0.4, "work_to_part_before_sides_relax_J_per_m2": 0.47, "work_to_part_by_PET_MAD_J_per_m2": 0.09, "given_back_as_sides_relax_J_per_m2": {"film": 0.01, "ceramic": 0.05}, "contact_angle_degrees": 132, "metal_surface_energy_J_per_m2": 1.22, "ceramic_surface_energy_mean_of_both_faces_J_per_m2": 0.78, "first_layer_above_highest_ceramic_atom_angstrom": 2.13, "first_layer_to_nearest_ceramic_atom": {"Au–O": {"least_angstrom": 2.32, "mean_angstrom": 3.16, "film_atoms": 15, "film_atoms_near_the_least": 3, "near_means_within_angstrom": 0.35}, "Au–W": {"least_angstrom": 3.95, "mean_angstrom": 4.42, "film_atoms": 15, "film_atoms_near_the_least": 5, "near_means_within_angstrom": 0.35}}, "in_the_top_angstrom_of_a_cell_of_the_bare_face": "2 O", "area_angstrom2": 110.9, "film_principal_strains": [0.021, -0.0057], "angle_as_laid_between_film_shortest_in_plane_bond_and_face_shortest_repeat_degrees": 0.0, "k_mesh": [3, 3, 1], "electron_barrier_with_HSE06_edges_eV": 0.28, "ceramic_HSE06_gap_on_its_mesh_eV": 3.1, "barrier_range_over_the_middle_atoms_eV": 0.41, "barrier_definition": "The bulk's HSE06 conduction edge, lined up on the electrostatic potential at the slab's middle atoms, less the slab's r²SCAN+rVV10 Fermi level. The range is the span of those atoms' line-ups. That span is between single sites of a thin, relaxed slab, and isn't the mean's error. In 173 test designs the innermost atoms alone moved the mean by at most about 0.25 eV.", "bulk_HSE06_and_r2SCAN_edges_seconds_on_16_CPUs": 1172, "crystals": ["WO₃ is indexed in P21/c, with a = 7.277 Å, b = 7.432 Å, c = 10.402 Å, β = 132.9°, as DFT relaxed it. It started from the Crystallography Open Database's entry 2106382, which PET-MAD relaxed first."], "structure_relaxed_by_PET_MAD": {"cell_angstrom": [[-10.402, 0.0, 0.0], [-0.491, -10.657, 0.0], [0.0, 0.0, 36.589]], "elements": ["O", "O", "O", "O", "O", "O", "O", "O", "O", "O", "W", "W", "O", "O", "W", "W", "W", "W", "O", "O", "W", "W", "O", "O", "O", "O", "O", "O", "O", "O", "O", "O", "O", "O", "O", "O", "O", "O", "O", "O", "O", "O", "W", "W", "O", "O", "W", "W", "W", "W", "O", "O", "W", "W", "O", "O", "O", "O", "O", "O", "O", "O", "O", "O", "O", "O", "O", "O", "O", "O", "O", "O", "O", "O", "W", "W", "O", "O", "W", "W", "W", "W", "O", "O", "W", "W", "O", "O", "O", "O", "O", "O", "O", "O", "O", "O", "O", "O", "O", "O", "O", "O", "O", "O", "O", "O", "W", "W", "O", "O", "W", "W", "W", "W", "O", "O", "W", "W", "O", "O", "O", "O", "O", "O", "O", "O", "O", "O", "Au", "Au", "Au", "Au", "Au", "Au", "Au", "Au", "Au", "Au", "Au", "Au", "Au", "Au", "Au", "Au", "Au", "Au", "Au", "Au", "Au", "Au", "Au", "Au", "Au", "Au", "Au", "Au", "Au", "Au", "Au", "Au", "Au", "Au", "Au", "Au", "Au", "Au", "Au", "Au", "Au", "Au", "Au", "Au", "Au", "Au", "Au", "Au", "Au", "Au", "Au", "Au", "Au", "Au", "Au", "Au", "Au", "Au", "Au", "Au"], "positions_angstrom": [[-8.377, -10.39, 5.506], [-2.93, -5.062, 5.506], [-5.122, -7.87, 5.5], [-10.078, -2.541, 5.5], [-6.612, -3.973, 7.449], [-1.656, -9.302, 7.449], [-1.372, -1.205, 7.168], [-6.818, -6.534, 7.168], [-6.393, -1.299, 7.172], [-1.437, -6.628, 7.172], [-2.588, -0.074, 7.977], [-8.034, -5.403, 7.977], [-6.759, -9.204, 7.33], [-1.313, -3.875, 7.33], [-5.461, -2.696, 7.947], [-0.505, -8.024, 7.947], [-5.316, -7.783, 7.171], [-10.271, -2.454, 7.171], [-3.939, -1.248, 7.955], [-9.386, -6.576, 7.955], [-8.098, -10.426, 7.167], [-2.652, -5.098, 7.167], [-4.166, -9.262, 7.634], [-9.122, -3.933, 7.634], [-9.434, -9.123, 7.674], [-3.988, -3.794, 7.674], [-4.087, -6.492, 7.599], [-9.043, -1.163, 7.599], [-5.77, -2.612, 9.642], [-0.814, -7.94, 9.642], [-2.152, -0.018, 9.65], [-7.598, -5.347, 9.65], [-7.841, -10.633, 9.49], [-2.395, -5.304, 9.49], [-5.746, -7.77, 9.48], [-0.299, -2.441, 9.48], [-4.104, -1.154, 11.272], [-9.55, -6.483, 11.272], [-4.126, -9.114, 11.218], [-9.081, -3.785, 11.218], [-9.368, -9.124, 11.185], [-3.922, -3.795, 11.185], [-2.76, -0.066, 11.748], [-8.206, -5.394, 11.748], [-9.214, -1.071, 11.279], [-4.259, -6.399, 11.279], [-5.391, -2.744, 11.793], [-0.436, -8.072, 11.793], [-5.416, -7.758, 11.188], [-10.371, -2.43, 11.188], [-1.587, -9.434, 11.836], [-6.543, -4.106, 11.836], [-8.059, -10.465, 11.204], [-2.613, -5.136, 11.204], [-1.448, -1.425, 11.801], [-6.894, -6.754, 11.801], [-6.691, -1.37, 11.801], [-1.736, -6.699, 11.801], [-6.713, -9.351, 11.624], [-1.267, -4.022, 11.624], [-4.888, -2.607, 13.429], [-10.335, -7.936, 13.429], [-3.487, -10.547, 13.436], [-8.442, -5.219, 13.436], [-8.688, -10.547, 13.567], [-3.242, -5.219, 13.567], [-5.134, -7.936, 13.574], [-10.089, -2.607, 13.574], [-6.492, -4.009, 15.381], [-1.536, -9.34, 15.389], [-1.491, -1.349, 15.219], [-6.938, -6.68, 15.216], [-6.62, -1.422, 15.209], [-1.666, -6.752, 15.212], [-2.879, -10.448, 15.805], [-7.834, -5.118, 15.796], [-6.804, -9.416, 15.19], [-1.359, -4.087, 15.187], [-5.151, -2.449, 15.814], [-10.598, -7.779, 15.816], [-5.652, -8.055, 15.202], [-0.206, -2.727, 15.202], [-4.003, -1.091, 15.745], [-9.451, -6.422, 15.745], [-7.941, -0.084, 15.244], [-2.986, -5.412, 15.244], [-4.197, -9.137, 15.837], [-9.154, -3.809, 15.838], [-9.333, -9.138, 15.799], [-3.887, -3.809, 15.795], [-4.326, -6.502, 15.737], [-9.28, -1.174, 15.736], [-5.498, -2.463, 17.534], [-0.545, -7.79, 17.538], [-2.654, -10.618, 17.536], [-7.603, -5.295, 17.524], [-7.329, -0.026, 17.378], [-2.371, -5.343, 17.377], [-6.02, -7.914, 17.383], [-0.586, -2.576, 17.378], [-3.843, -1.17, 19.361], [-9.29, -6.501, 19.345], [-4.232, -9.134, 19.308], [-9.179, -3.808, 19.254], [-9.379, -9.256, 19.328], [-3.922, -3.927, 19.348], [-2.893, -10.435, 19.773], [-7.852, -5.1, 19.758], [-9.123, -1.249, 19.107], [-4.168, -6.574, 19.089], [-5.073, -2.446, 19.771], [-10.518, -7.772, 19.762], [-5.695, -8.014, 19.064], [-0.245, -2.684, 19.055], [-1.57, -9.198, 19.695], [-6.521, -3.871, 19.685], [-7.776, -0.061, 19.038], [-2.82, -5.39, 19.037], [-1.19, -1.289, 19.83], [-6.638, -6.617, 19.834], [-6.558, -1.194, 19.852], [-1.603, -6.525, 19.852], [-6.856, -9.286, 19.588], [-1.394, -3.96, 19.589], [-4.854, -2.526, 21.471], [-10.283, -7.85, 21.464], [-3.223, -10.449, 21.464], [-8.214, -5.089, 21.439], [-13.687, -3.169, 23.932], [-10.89, -2.44, 23.898], [-18.497, -1.72, 23.907], [-15.708, -1.009, 23.931], [-14.521, -5.993, 23.915], [-11.73, -5.273, 23.913], [-8.926, -4.547, 23.896], [-16.504, -3.872, 23.942], [-15.364, -8.818, 23.929], [-12.562, -8.109, 23.933], [-9.734, -7.418, 23.908], [-17.31, -6.715, 23.918], [-12.877, -0.316, 23.894], [-10.55, -10.281, 23.936], [-18.146, -9.547, 23.915], [-15.318, -2.657, 26.336], [-12.511, -1.934, 26.308], [-9.703, -1.24, 26.35], [-17.302, -0.53, 26.344], [-16.145, -5.502, 26.342], [-13.331, -4.787, 26.35], [-10.522, -4.079, 26.322], [-18.129, -3.375, 26.322], [-16.97, -8.344, 26.351], [-14.159, -7.63, 26.35], [-11.35, -6.922, 26.326], [-18.958, -6.217, 26.293], [-14.98, -10.476, 26.317], [-12.182, -9.768, 26.315], [-9.374, -9.048, 26.327], [-16.929, -2.171, 28.722], [-14.122, -1.46, 28.722], [-11.316, -0.75, 28.722], [-8.509, -0.039, 28.722], [-17.753, -5.013, 28.722], [-14.946, -4.302, 28.722], [-12.14, -3.592, 28.722], [-9.334, -2.881, 28.722], [-18.577, -7.855, 28.722], [-15.771, -7.144, 28.722], [-12.964, -6.434, 28.722], [-10.158, -5.723, 28.722], [-16.595, -9.986, 28.722], [-13.789, -9.276, 28.722], [-10.982, -8.565, 28.722], [-13.736, -3.118, 31.09], [-10.93, -2.408, 31.09], [-18.525, -1.697, 31.09], [-15.718, -0.986, 31.09], [-14.56, -5.96, 31.09], [-11.754, -5.25, 31.09], [-8.948, -4.539, 31.09], [-16.543, -3.828, 31.09], [-15.385, -8.802, 31.09], [-12.578, -8.091, 31.09], [-9.772, -7.381, 31.09], [-17.367, -6.67, 31.09], [-12.912, -0.276, 31.09], [-10.596, -10.223, 31.09], [-18.191, -9.512, 31.09]]}, "structure_relaxed_by_DFT": {"cell_angstrom": [[-10.402, 0.0, 0.0], [-0.491, -10.657, 0.0], [0.0, 0.0, 36.589]], "elements": ["O", "O", "O", "O", "O", "O", "O", "O", "O", "O", "W", "W", "O", "O", "W", "W", "W", "W", "O", "O", "W", "W", "O", "O", "O", "O", "O", "O", "O", "O", "O", "O", "O", "O", "O", "O", "O", "O", "O", "O", "O", "O", "W", "W", "O", "O", "W", "W", "W", "W", "O", "O", "W", "W", "O", "O", "O", "O", "O", "O", "O", "O", "O", "O", "O", "O", "O", "O", "O", "O", "O", "O", "O", "O", "W", "W", "O", "O", "W", "W", "W", "W", "O", "O", "W", "W", "O", "O", "O", "O", "O", "O", "O", "O", "O", "O", "O", "O", "O", "O", "O", "O", "O", "O", "O", "O", "W", "W", "O", "O", "W", "W", "W", "W", "O", "O", "W", "W", "O", "O", "O", "O", "O", "O", "O", "O", "O", "O", "Au", "Au", "Au", "Au", "Au", "Au", "Au", "Au", "Au", "Au", "Au", "Au", "Au", "Au", "Au", "Au", "Au", "Au", "Au", "Au", "Au", "Au", "Au", "Au", "Au", "Au", "Au", "Au", "Au", "Au", "Au", "Au", "Au", "Au", "Au", "Au", "Au", "Au", "Au", "Au", "Au", "Au", "Au", "Au", "Au", "Au", "Au", "Au", "Au", "Au", "Au", "Au", "Au", "Au", "Au", "Au", "Au", "Au", "Au", "Au"], "positions_angstrom": [[-8.377, -10.39, 5.506], [-2.93, -5.062, 5.506], [-5.122, -7.87, 5.5], [-10.078, -2.541, 5.5], [-6.612, -3.973, 7.449], [-1.656, -9.302, 7.449], [-1.372, -1.205, 7.168], [-6.818, -6.534, 7.168], [-6.393, -1.299, 7.172], [-1.437, -6.628, 7.172], [-2.588, -0.074, 7.977], [-8.034, -5.403, 7.977], [-6.759, -9.204, 7.33], [-1.313, -3.875, 7.33], [-5.461, -2.696, 7.947], [-0.505, -8.024, 7.947], [-5.316, -7.783, 7.171], [-10.271, -2.454, 7.171], [-3.939, -1.248, 7.955], [-9.386, -6.576, 7.955], [-8.098, -10.426, 7.167], [-2.652, -5.098, 7.167], [-4.166, -9.262, 7.634], [-9.122, -3.933, 7.634], [-9.434, -9.123, 7.674], [-3.988, -3.794, 7.674], [-4.087, -6.492, 7.599], [-9.043, -1.163, 7.599], [-5.77, -2.612, 9.642], [-0.814, -7.94, 9.642], [-2.152, -0.018, 9.65], [-7.598, -5.347, 9.65], [-7.841, -10.633, 9.49], [-2.395, -5.304, 9.49], [-5.746, -7.77, 9.48], [-0.299, -2.441, 9.48], [-4.104, -1.154, 11.272], [-9.55, -6.483, 11.272], [-4.126, -9.114, 11.218], [-9.081, -3.785, 11.218], [-9.368, -9.124, 11.185], [-3.922, -3.795, 11.185], [-2.76, -0.066, 11.748], [-8.206, -5.394, 11.748], [-9.214, -1.071, 11.279], [-4.259, -6.399, 11.279], [-5.391, -2.744, 11.793], [-0.436, -8.072, 11.793], [-5.416, -7.758, 11.188], [-10.371, -2.43, 11.188], [-1.587, -9.434, 11.836], [-6.543, -4.106, 11.836], [-8.059, -10.465, 11.204], [-2.613, -5.136, 11.204], [-1.448, -1.425, 11.801], [-6.894, -6.754, 11.801], [-6.691, -1.37, 11.801], [-1.736, -6.699, 11.801], [-6.713, -9.351, 11.624], [-1.267, -4.022, 11.624], [-4.888, -2.607, 13.429], [-10.335, -7.936, 13.429], [-3.487, -10.547, 13.436], [-8.442, -5.219, 13.436], [-8.688, -10.547, 13.567], [-3.242, -5.219, 13.567], [-5.134, -7.936, 13.574], [-10.089, -2.607, 13.574], [-6.476, -4.036, 15.36], [-1.522, -9.366, 15.363], [-1.508, -1.377, 15.179], [-6.954, -6.706, 15.181], [-6.655, -1.441, 15.186], [-1.7, -6.768, 15.189], [-2.874, -10.474, 15.775], [-7.827, -5.143, 15.773], [-6.794, -9.438, 15.179], [-1.347, -4.111, 15.179], [-5.181, -2.444, 15.8], [-10.627, -7.774, 15.797], [-5.643, -8.07, 15.206], [-0.198, -2.742, 15.206], [-4.03, -1.081, 15.732], [-9.475, -6.412, 15.732], [-7.96, -0.074, 15.251], [-3.006, -5.4, 15.251], [-4.174, -9.132, 15.816], [-9.13, -3.804, 15.817], [-9.337, -9.124, 15.788], [-3.889, -3.793, 15.784], [-4.356, -6.488, 15.719], [-9.311, -1.161, 15.72], [-5.532, -2.472, 17.515], [-0.583, -7.795, 17.513], [-2.646, -10.651, 17.501], [-7.594, -5.321, 17.497], [-7.355, -0.063, 17.347], [-2.417, -5.383, 17.356], [-6.009, -7.896, 17.35], [-0.573, -2.564, 17.342], [-3.862, -1.204, 19.325], [-9.31, -6.529, 19.297], [-4.254, -9.176, 19.231], [-9.202, -3.845, 19.199], [-9.397, -9.275, 19.284], [-3.947, -3.949, 19.335], [-2.934, -10.477, 19.726], [-7.896, -5.145, 19.722], [-9.133, -1.269, 19.103], [-4.18, -6.599, 19.114], [-5.116, -2.487, 19.756], [-10.558, -7.816, 19.724], [-5.68, -8.001, 19.038], [-0.23, -2.672, 19.026], [-1.592, -9.221, 19.654], [-6.548, -3.893, 19.667], [-7.767, -0.06, 19.024], [-2.814, -5.388, 19.036], [-1.218, -1.311, 19.818], [-6.673, -6.64, 19.826], [-6.565, -1.208, 19.844], [-1.607, -6.536, 19.846], [-6.867, -9.296, 19.527], [-1.411, -3.969, 19.522], [-4.878, -2.553, 21.456], [-10.292, -7.898, 21.42], [-3.275, -10.449, 21.413], [-8.275, -5.108, 21.398], [-13.665, -3.211, 23.599], [-10.892, -2.443, 23.52], [-18.494, -1.724, 23.543], [-15.735, -0.981, 23.625], [-14.529, -6.0, 23.515], [-11.748, -5.295, 23.55], [-8.972, -4.525, 23.61], [-16.523, -3.918, 23.638], [-15.372, -8.816, 23.566], [-12.594, -8.108, 23.62], [-9.724, -7.417, 23.647], [-17.292, -6.75, 23.586], [-12.876, -0.371, 23.637], [-10.552, -10.312, 23.593], [-18.16, -9.555, 23.543], [-15.311, -2.663, 25.934], [-12.514, -1.962, 25.936], [-9.717, -1.268, 25.953], [-17.318, -0.548, 25.954], [-16.141, -5.52, 25.95], [-13.35, -4.816, 25.952], [-10.536, -4.098, 25.934], [-18.127, -3.373, 25.938], [-16.986, -8.372, 25.955], [-14.179, -7.647, 25.955], [-11.358, -6.923, 25.946], [-18.946, -6.227, 25.922], [-14.989, -10.477, 25.937], [-12.172, -9.766, 25.931], [-9.376, -9.078, 25.942], [-16.938, -2.189, 28.277], [-14.132, -1.479, 28.277], [-11.325, -0.768, 28.277], [-8.519, -0.058, 28.277], [-17.762, -5.031, 28.277], [-14.956, -4.32, 28.277], [-12.15, -3.61, 28.277], [-9.343, -2.9, 28.277], [-18.587, -7.873, 28.277], [-15.78, -7.162, 28.277], [-12.974, -6.452, 28.277], [-10.167, -5.742, 28.277], [-16.604, -10.004, 28.277], [-13.798, -9.294, 28.277], [-10.992, -8.584, 28.277], [-13.746, -3.136, 30.644], [-10.939, -2.426, 30.644], [-18.534, -1.715, 30.644], [-15.728, -1.005, 30.644], [-14.57, -5.978, 30.644], [-11.764, -5.268, 30.644], [-8.957, -4.557, 30.644], [-16.552, -3.847, 30.644], [-15.394, -8.82, 30.644], [-12.588, -8.11, 30.644], [-9.781, -7.399, 30.644], [-17.376, -6.689, 30.644], [-12.921, -0.294, 30.644], [-10.606, -10.241, 30.644], [-18.201, -9.531, 30.644]]}, "run_times": ["search of a film's placings with PET-MAD (188 atoms): 204 s on 16 vCPUs (AMD EPYC).", "r²SCAN+rVV10 relaxation of a slab, 5 runs (60 to 188 atoms): 202 to 2,181 s each on 16 vCPUs (AMD EPYC, Intel Xeon).", "r²SCAN+rVV10 levels of a slab (188 atoms): 441 s on 16 vCPUs (Intel Xeon)."]}